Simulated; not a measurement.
{"formula": "Pd2Pt6In", "space_group": "C2/m", "property": "relaxed structure and formation energy", "method": {"name": "r²SCAN", "program": "dft", "known_error": "On alloys and other crystals with few anions or none in our tests, it missed measured formation enthalpies by 0.05 eV per atom and volumes by 1.5% on average. Its competing phases and elements may have used any of our builds. Put on one zero, their energies agreed within 0.13 meV per atom in nine of ten, but about one magnetic run in fifty ended in another state."}, "notes": ["A learned potential took the relaxation's first steps, and DFT finished it. No distortion of lower symmetry was looked for, except any that an order of spins or orbitals brings, so the crystal may be unstable against one.", "The values with spin–orbit coupling rest on a further run, with no atom moved. All the others leave it out.", "The hull is built from a list of measured and predicted phases of these elements, in the same method. Most of those were relaxed by a learned potential and then loosely by DFT, which in a few left the potential's cell as it was.", "In our tests the cohesive energies of 22 transition metals missed by 0.4 eV per atom on average, and a compound carries its elements' errors in proportion.", "The states at the Fermi level are averaged over about 0.1 eV.", "A label such as Pt1 counts that element's sites, in the structure's order.", "The formation energy is relative to fcc Pd (ferromagnetic in r²SCAN, unlike the real metal; the moments lower that metal by about 10 meV per Pd atom), fcc Pt and tetragonal In."], "values": {"formation_energy_eV_per_atom": -0.185, "energy_above_hull_meV_per_atom": 46, "cohesive_energy_eV_per_atom": 5.15, "band_gap_eV": 0.0, "states_at_fermi_level_per_eV_per_atom": 1.16, "unenhanced_sommerfeld_coefficient_mJ_per_K2_per_mol_of_atoms": 2.73, "density_g_per_cm3": 17.74, "volume_Å3_per_atom": 15.58, "magnetic_order": "none", "formation_energy_with_spin_orbit_eV_per_atom": -0.177, "band_gap_with_spin_orbit_eV": 0.0, "states_at_fermi_level_with_spin_orbit_per_eV_per_atom": 1.07, "dimensions_of_bonding": 3, "is_polar": false, "nearest_neighbours_Å": {"Pd–In": 2.76, "Pt–Pt": 2.76}, "neighbours": {"Pd": "2 In at 2.76 Å, 4 Pd (2 at 2.79 and 2 at 2.84 Å) and 6 Pt (4 at 2.80, 1 at 2.81 and 1 at 2.82 Å) [cuboctahedron]", "Pt1": "9 Pt at 2.76 to 2.84 Å, 2 Pd at 2.80 Å and 1 In at 2.83 Å [cuboctahedron]", "Pt2": "9 Pt at 2.76 to 2.84 Å and 3 Pd (2 at 2.80 and 1 at 2.82 Å) [cuboctahedron]", "Pt3": "9 Pt (2 at 2.77, 2 at 2.78 and 5 at 2.84 Å), 2 In at 2.79 Å and 1 Pd at 2.81 Å [cuboctahedron]", "In": "4 Pd at 2.76 Å, 6 Pt (4 at 2.79 and 2 at 2.83 Å) and 2 In at 2.84 Å [cuboctahedron]"}, "lowest_mixture_of_other_formulas": [{"formula": "Pd2Pt3In", "space_group": "Fddd", "share_of_atoms": 0.667, "formation_energy_eV_per_atom": -0.342, "structure_is_by_analogy": true}, {"formula": "Pt", "share_of_atoms": 0.333}], "energy_above_that_mixture_meV_per_atom": 43}, "structure": {"cell": {"a": 14.262, "b": 2.844, "c": 8.469, "beta": 125.29}, "sites": [["Pd", "4i", 0.3343, 0, 0.0007], ["Pt", "4i", 0.0012, 0, 0.6664], ["Pt", "4i", 0.3321, 0, 0.3312], ["Pt", "4i", 0.3346, 0, 0.6688], ["In", "2a", 0, 0, 0]], "relaxed_in": "r²SCAN", "before_relaxation": {"source": "a calculated one from the Alexandria database", "space_group": "C2/m", "cell": {"a": 14.35, "b": 2.882, "c": 8.556, "beta": 125.69}, "sites": [["Pd", "4i", 0.3338, 0, 0], ["Pt", "4i", 0.0014, 0, 0.6665], ["Pt", "4i", 0.3324, 0, 0.3324], ["Pt", "4i", 0.3344, 0, 0.6684], ["In", "2a", 0, 0, 0]]}}, "notes_on_the_results": {"notes": ["The crystal lies 46 meV per atom above another structure of this formula, one built by analogy with a form of Pd₂Pt₆Sn, in space group P4_2/mnm. That structure has a formation energy of −0.230 eV per atom and 15.6 Å³ per atom, and is listed with 18 atoms in its primitive cell. On its own mesh of k-points, that structure's gap is zero in r²SCAN.", "No lower state came from starting with parallel or opposed spins."]}, "run_times": {"relaxation_and_ground_state": ["The learned potential PET-MAD, first guess at the structure, which DFT may not use (9 atoms): 13 s on 4 vCPUs (AMD EPYC).", "r²SCAN single point, 19 runs (9 atoms): from 17 s (216 k-points, light settings) to 70 s (216 k-points, spin-polarised, light settings) on 4 vCPUs (Intel Xeon), summing to 14 min.", "r²SCAN single point, 3 runs: from 17 s (9 atoms, 576 k-points) to 19 s (18 atoms, 150 k-points, spin-polarised, light settings) on 16 vCPUs, summing to 53 s.", "r²SCAN relaxation (9 atoms, 324 k-points, 6 steps): 9 s on 16 vCPUs (AMD EPYC).", "r²SCAN single point with band energies (9 atoms, 375 k-points, bands at 414 k-points): 10 s on 16 vCPUs (AMD EPYC).", "r²SCAN single point with density of states (9 atoms, 120 k-points, 960-point k-mesh for the density of states): 9 s on 16 vCPUs (AMD EPYC).", "r²SCAN+SOC single point with density of states (9 atoms, 120 k-points, 960-point k-mesh for the density of states): 28 s on 16 vCPUs (AMD EPYC).", "Together these used 85 vCPU-minutes."]}}